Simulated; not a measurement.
{"formula": "Cs2KMoCl6", "space_group": "Fm-3m", "property": "refractive index and optical absorption", "method": {"name": "r²SCAN+U+rVV10 by independent particles, moved to HSE06's gap, without excitons, local fields, phonons or spin–orbit coupling", "program": "dft", "known_error": "We have no test on magnets, and in our tests on 54 other crystals with direct gaps over 1.2 eV, it missed the refractive index measured below the gap by 3% on average."}, "notes": ["In a magnet one shift for all transitions is crude, and those within an ion's own shell, which colour many such crystals, are missing. Its magnetic order, with its orbitals, has less symmetry than the given structure, and so adds to any difference between polarisations. Domains, or warmth, would average that part out.", "The onsets share the error of HSE06's gap. In our one test on a magnet of a 4d or 5d metal HSE06's gap was about 2 eV wider than the measured one, and in 44 magnetic insulators of 3d metals it missed by 0.7 eV on average.", "The remaining notes are on the crystal's structure and ground state.", "r²SCAN+U+rVV10 can choose the wrong magnetic order, or give one to a crystal that really has none."], "caution": "Some of these results are doubtful; see the notes after them.", "values": {"refractive_index_at_long_wavelengths": 1.76, "electronic_permittivity": 3.09, "refractive_index_at_589_nm": 1.79, "abbe_number": 30, "onset_of_direct_absorption_at_1_per_μm_eV": 4.4, "onset_above_band_gap_eV": 0.75, "onset_of_direct_absorption_at_10_per_μm_eV": 5.29, "direct_absorption_at_589_nm_per_μm": 0, "efficiency_of_an_ideal_solar_cell_0.5_μm_thick_by_direct_absorption_percent": 0.0}, "structure": {"cell": {"a": 10.754}, "sites": [["Cs", "8c", 0.25, 0.25, 0.25], ["K", "4a", 0, 0, 0], ["Mo", "4b", 0.5, 0.5, 0.5], ["Cl", "24e", 0.2711, 0, 0]], "relaxed_in": "r²SCAN+U+rVV10 (U = 2.7 eV on Mo)", "starting_structure": "a calculated one from the Materials Project"}, "ground_state": {"method": "r²SCAN+U+rVV10", "program": "dft", "energy_above_hull_meV_per_atom": 0, "magnetic_order": "antiferromagnetic"}, "notes_on_the_results": {"notes": ["Every transition is moved down by 0.07 eV, which makes the least direct gap 3.76 eV, as in HSE06. The band gap in HSE06 is 3.65 eV, and without phonons nothing is absorbed between the two.", "The transition across r²SCAN+U+rVV10's least direct gap is forbidden or nearly so: its Kane energy 2|p|²/m is under 0.01 eV. The first transition at that point whose mean Kane energy is 1 eV or more lies 1.40 eV higher.", "Direct absorption that is under 1 per μm, but can still matter in a thick piece, begins at the least direct gap of 3.76 eV.", "Up to 11 eV, the mean ε₂, smoothed by 0.1 eV, has peaks of 0.18 at 4.5 eV, 2.8 at 5.7 eV, 3.6 at 6.7 eV and 4.5 at 7.7 eV.", "The order of its spins splits polarisations that the given structure makes alike, so the spread of the onsets is unsure, and the birefringence may owe something to that order.", "The remaining notes are on the crystal's structure and ground state.", "The spins lie 7.6 Å or more apart and hardly couple, so they would be paramagnetic at all but the lowest temperatures.", "The gap in r²SCAN+U+rVV10 may be too narrow, but a U on Mo or W can also open a gap in a crystal that is really a metal."]}, "run_times": {"this_property": ["HSE06 single point with band energies (20 atoms, 8 k-points, bands at 4 k-points, spin-polarised): 38 s on 16 vCPUs (Intel Xeon).", "PBEsol+U single point (20 atoms, 4 k-points, spin-polarised): 8 s on 4 vCPUs (Intel Xeon).", "HSE06 single point (20 atoms, 8 k-points, spin-polarised): 17 s on 16 vCPUs (Intel Xeon).", "r²SCAN+U+rVV10 single point with independent-particle optics (20 atoms, 64 k-points, 201 bands, k·p interpolation between the k-points, spin-polarised): 79 s on 16 vCPUs (Intel Xeon).", "r²SCAN+U+rVV10 single point with independent-particle optics (20 atoms, 64 k-points, 1 k-point for the optics, 62 empty bands, spin-polarised): 39 s on 16 vCPUs (Intel Xeon).", "Together these used 47 vCPU-minutes."]}}